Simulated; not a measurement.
{"formula": "CaCuAs2O7", "space_group": "P2_1/c", "property": "refractive index and optical absorption", "method": {"name": "r²SCAN by independent particles, moved to HSE06's gap, without excitons, local fields, phonons or spin–orbit coupling", "program": "dft", "known_error": "We have no test on magnets, and in our tests on 54 other crystals with direct gaps over 1.2 eV, it missed the refractive index measured below the gap by 3% on average."}, "notes": ["The onsets share the error of HSE06's gap. In our tests on nine magnetic oxides of copper, HSE06's gap was always wider than the measured one, by 1.4 eV on average.", "Coordinates of k are in the reciprocal axes of the conventional cell.", "The remaining notes are on the crystal's structure and ground state.", "r²SCAN can choose the wrong magnetic order, or give one to a crystal that really has none."], "caution": "Some of these results are doubtful; see the notes after them.", "values": {"refractive_index_at_long_wavelengths": 1.75, "electronic_permittivity": 3.06, "refractive_index_at_589_nm": 1.77, "refractive_index_at_589_nm_by_polarisation": {"at 45° from c": 1.71, "along b": 1.8, "at 25° from a": 1.81}, "birefringence_at_long_wavelengths": 0.089, "birefringence_at_589_nm": 0.102, "abbe_number": 43, "onset_of_direct_absorption_at_1_per_μm_eV": 4.43, "onset_above_band_gap_eV": 0.0, "onset_of_direct_absorption_at_10_per_μm_eV": 4.73, "direct_absorption_at_589_nm_per_μm": 0, "efficiency_of_an_ideal_solar_cell_0.5_μm_thick_by_direct_absorption_percent": 0.0}, "structure": {"cell": {"a": 7.224, "b": 8.934, "c": 9.268, "beta": 109.42}, "sites": [["Ca", "4e", 0.2487, 0.0659, 0.4428], ["Cu", "4e", 0.2158, 0.0516, 0.8186], ["As", "4e", 0.0221, 0.6992, 0.4554], ["As", "4e", 0.4193, 0.7389, 0.7353], ["O", "4e", 0.0048, 0.5886, 0.3052], ["O", "4e", 0.0103, 0.6196, 0.915], ["O", "4e", 0.1532, 0.1781, 0.9645], ["O", "4e", 0.249, 0.6406, 0.5827], ["O", "4e", 0.3487, 0.5809, 0.2166], ["O", "4e", 0.3672, 0.2294, 0.7995], ["O", "4e", 0.4259, 0.644, 0.8916]], "relaxed_in": "r²SCAN", "starting_structure": "a measured one from the Crystallography Open Database"}, "ground_state": {"method": "r²SCAN", "program": "dft", "energy_above_hull_meV_per_atom": 18, "magnetic_order": "antiferromagnetic"}, "notes_on_the_results": {"notes": ["Every transition is moved up by 2.64 eV, which makes the least direct gap 4.43 eV, as in HSE06. That is also its band gap.", "The transition across r²SCAN's least direct gap, at the zone-boundary point k = (0.5, 0.5, 0), is weak: its Kane energy 2|p|²/m is 0.02 eV, as a mean over polarisations. That is summed over the 2 transitions within about 0.03 eV of the lowest. No transition at that point up to 3.0 eV higher has a mean Kane energy of 1 eV.", "The polarisations' onsets lie close together: their spread, from where one reaches 1 per μm to where all do, is 0.04 eV.", "Up to 11 eV, the mean ε₂, smoothed, has peaks of 1.5 at 4.8 eV, 0.80 at 6.4 eV and 1.1 at 7.2 eV.", "The shift exceeds the gap that it corrects, so the strength of the absorption near the edge is uncertain. Where that absorption is strong, the index is uncertain too, even at long wavelengths. In a magnet one shift for all transitions is crude, and those within an ion's own shell, which colour many such crystals, are missing. Local fields, which are strong in a molecule or a molecular ion, would lower the index most along its bonds, and can halve the birefringence.", "The remaining notes are on the crystal's structure and ground state.", "Without a U, the gap in r²SCAN of a compound with moments on an open d shell can be several times too narrow."]}, "run_times": {"this_property": ["HSE06 single point with band energies (44 atoms, 20 k-points, bands at 7 k-points, spin-polarised): 4.1 min on 32 vCPUs (AMD EPYC).", "r²SCAN single point with independent-particle optics, 2 runs (44 atoms, 72 k-points, spin-polarised): 3.8 min (1 k-point for the optics, 81 empty bands) and 76 min (144 empty bands) on 16 vCPUs (AMD EPYC).", "Together these used 23 vCPU-hours."]}}